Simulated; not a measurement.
{"formula": "MgPdPtCu", "space_group": "Pmmm", "property": "relaxed structure and formation energy", "method": {"name": "r²SCAN", "program": "our DFT code", "known_error": "On alloys and other crystals with few anions or none in our tests, it missed measured formation enthalpies by 0.05 eV per atom and volumes by 1.5% on average. Its competing phases and elements may have used any of our builds. Put on one zero, their energies agreed within 0.13 meV per atom in nine of ten, but about one magnetic run in fifty ended in another state."}, "notes": ["A learned potential took the relaxation's first steps, and DFT finished it. No distortion of lower symmetry was looked for, except any that an order of spins or orbitals brings, so the crystal may be unstable against one.", "The values with spin–orbit coupling rest on a further run, with no atom moved. All the others leave it out. In our tests on six compounds, our DFT code and VASP differed by 0.01 eV per atom on average in the coupling's effect on the formation energy.", "The hull is built from a list of measured and predicted phases of these elements, in the same method. Most of those were relaxed by a learned potential and then loosely by DFT, which in a few left the potential's cell as it was.", "In our tests the cohesive energies of 22 transition metals missed by 0.4 eV per atom on average, and a compound carries its elements' errors in proportion.", "The states at the Fermi level are averaged over about 0.1 eV.", "The formation energy is relative to hcp Mg, fcc Pd (ferromagnetic in r²SCAN, unlike the real metal; the moments lower that metal by about 10 meV per Pd atom), fcc Pt and fcc Cu.", "Our list of phases has no other structure of this formula, so none was compared."], "values": {"formation_energy_eV_per_atom": -0.522, "energy_above_hull_meV_per_atom": 13, "cohesive_energy_eV_per_atom": 4.37, "band_gap_eV": 0.0, "states_at_fermi_level_per_eV_per_atom": 0.36, "unenhanced_sommerfeld_coefficient_mJ_per_K2_per_mol_of_atoms": 0.85, "density_g_per_cm3": 11.31, "volume_Å3_per_atom": 14.29, "magnetic_order": "none", "formation_energy_with_spin_orbit_eV_per_atom": -0.504, "band_gap_with_spin_orbit_eV": 0.0, "states_at_fermi_level_with_spin_orbit_per_eV_per_atom": 0.39, "dimensions_of_bonding": 3, "is_polar": false, "nearest_neighbours_Å": {"Mg–Pd": 2.66, "Pt–Cu": 2.66}, "neighbours": {"Mg": "4 Pd at 2.66 Å, 4 Pt at 2.68 Å and 4 Cu at 2.86 Å [cuboctahedron]", "Pd": "4 Mg at 2.66 Å, 4 Cu at 2.68 Å and 4 Pt at 2.86 Å [cuboctahedron]", "Pt": "4 Cu at 2.66 Å, 4 Mg at 2.68 Å and 4 Pd at 2.86 Å [cuboctahedron]", "Cu": "4 Pt at 2.66 Å, 4 Pd at 2.68 Å and 4 Mg at 2.86 Å [cuboctahedron]"}, "shortest_distances_of_other_pairs_Å": {"Mg–Mg": 3.51, "Pd–Pd": 3.51, "Pt–Pt": 3.51, "Cu–Cu": 3.51}, "lowest_mixture_of_other_formulas": [{"formula": "MgPd3Cu2", "space_group": "P-3m1", "share_of_atoms": 0.5, "formation_energy_eV_per_atom": -0.376, "structure_is_from": "OQMD"}, {"formula": "Mg2Pt3Cu", "space_group": "Cmmm", "share_of_atoms": 0.5, "formation_energy_eV_per_atom": -0.694, "structure_is_by_analogy": true}], "energy_above_that_mixture_meV_per_atom": 13}, "structure": {"cell": {"a": 3.507, "b": 4.013, "c": 4.062}, "sites": [["Mg", "1a", 0, 0, 0], ["Pd", "1f", 0.5, 0.5, 0], ["Pt", "1d", 0.5, 0, 0.5], ["Cu", "1g", 0, 0.5, 0.5]], "relaxed_in": "r²SCAN", "before_relaxation": {"source": "a calculated one from the Alexandria database", "space_group": "Pmmm", "cell": {"a": 3.515, "b": 4.074, "c": 4.126}, "sites": [["Mg", "1a", 0, 0, 0], ["Pd", "1f", 0.5, 0.5, 0], ["Pt", "1d", 0.5, 0, 0.5], ["Cu", "1g", 0, 0.5, 0.5]]}}, "notes_on_the_results": {"notes": ["The relaxed crystal is itself among the listed phases, one from Alexandria.", "No lower state came from starting with parallel spins."]}, "run_times": {"relaxation_and_ground_state": ["The learned potential PET-MAD, first guess at the structure, which DFT may not use (4 atoms): 9 s on 4 vCPUs (Intel Xeon).", "Our DFT code, r²SCAN single point, 4 runs (4 atoms): from 6 s (160 k-points, spin-polarised) to 10 s (504 k-points, spin-polarised, light settings) on 4 vCPUs (AMD EPYC), summing to 32 s.", "Our DFT code, r²SCAN relaxation (4 atoms, 672 k-points, 6 steps): 16 s on 4 vCPUs (AMD EPYC).", "Our DFT code, r²SCAN relaxation (4 atoms, 3,696 k-points, 6 steps): 21 s on 16 vCPUs (AMD EPYC).", "Our DFT code, r²SCAN single point with band energies (4 atoms, 784 k-points, bands at 587 k-points): 15 s on 4 vCPUs (AMD EPYC).", "Our DFT code, r²SCAN single point with density of states (4 atoms, 2,662 k-points): 28 s on 4 vCPUs (AMD EPYC).", "Our DFT code, r²SCAN+SOC single point with density of states (4 atoms, 2,662 k-points): 29 s on 16 vCPUs (AMD EPYC).", "Together these used 20 vCPU-minutes."]}}